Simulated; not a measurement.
{"material": "amorphous P₀.₈Y₀.₂O₂.₃ on 3C-SiC", "family": "amorphous insulators on silicon, germanium and other cubic channels", "design": {"channel": "3C-SiC", "host": "P", "guest": "Y", "share": 0.2, "nitrogen": 0}, "what": "one periodic stack of amorphous P₀.₈Y₀.₂O₂.₃ and 3C-SiC(001), with two interfaces", "formula": "Y5C60O80P21Si70", "method": "A stack is periodic, with two abrupt interfaces on 3C-SiC(001), and has no native oxide, interlayer, hydrogen or fixed charge. Both of the channel's faces end in Si. The insulator has just enough extra anions to take the electrons of the faces' cut bonds. The insulator was melted and quenched between the faces by the learned potential PET-MAD, with every mass set to 25 u, under restraints that keep the channel whole, its back bonds free of anions, the anions apart and the film unpolarised. Then r²SCAN relaxed it for up to about eight steps at one k-point, with the channel's inner planes held, and lined up the two sides by the potentials at their atoms. The insulator's edges are medians over 6 cells of the glass alone, which PET-MAD quenched and r²SCAN relaxed. They are from PBE0 with 1/ε∞ of exact exchange, in one snapshot of PET-MAD's zero-point and 300 K vibrations. The channel's edges are HSE06's at r²SCAN's lattice, with the valence edge raised as spin–orbit coupling raises r²SCAN's. The code is our DFT code, but for the channel's lattice and spin–orbit shift and the glass's ε∞, which are VASP's.", "check_against_measurements": {"summary": "This method failed its check, against internal photoemission from one group on 12 channels and photoemission from seven groups on silicon. Between channels, a change in the insulator's conduction edge over the channel's valence edge was 0.68 eV off (root mean square), where 0.5 was allowed and predicting no change gives 0.70. A change of insulator was 0.69 eV off for electrons, against 0.64, and 0.87 for holes, against 0.92. Without silica, both were about twice as far off as predicting no change. Against internal photoemission, the conduction edges of insulators other than silica lay 0.5 eV too low on silicon, on average, and 0.5 eV too high on germanium. Barriers for holes were 0.7 eV too high on average, and Al₂O₃'s and HfO₂'s on silicon 0.9 to 2.3 eV too high. Nine of the alloy channels weren't compared, SiGe among them. The channel's gap, which the barrier for electrons subtracts, is unchecked, as are the density, the permittivity and the bonds.", "properties": {}}, "caveats": ["The potential feels no long-range field, and it sets where the ions near the interface end up, and so the interface's dipole. Melting eight pairs again in r²SCAN moved their mean barriers by up to 0.7 eV, and the standard errors leave that out.", "A stack has a gap if r²SCAN gives it over 0.3 eV at its one k-point. The others are averaged in, and the mean is unsound if they are the majority.", "By our own rule, a cell is partly crystallised if its cations' strongest Bragg peak is over half a perfect crystal's. Glassy ones have 0.15 to 0.4 of it, and some lie between.", "The hybrid's gaps of these glasses can miss those of real films by about 2 eV either way. Silica's is 9.9 eV against a measured 8.9 (Afanas'ev and Stesmans, 2000)."], "this_stack": {"electron_barrier_ev": 4.319, "hole_barrier_ev": 2.733, "r2scan_gap_at_one_k_point_ev": 1.418}, "mean_of_all_stacks": {"electron_barrier_ev": 3.968, "hole_barrier_ev": 3.085, "percent_with_a_gap": 80.0}, "partly_crystallised": false, "strongest_bragg_peak_of_the_cations": 0.367, "mean_atom_of_the_channel_faces": {"bonds_to_insulator_anions": 2.0, "bonds_to_insulator_cations": 0.0, "bonds_along_the_face": 0.0, "share_with_under_four_bonds": 0.0}, "largest_force_left_ev_angstrom": 0.433, "quench_ps": 13.8, "structure_from_learned_potential": {"lattice_angstrom": [[8.708, 4.354, 0.0], [-4.354, 8.708, 0.0], [0.0, 0.0, 33.215]], "sites_fractional": [["Si", 0.0131, 0.0055, 0.3911], ["Si", 0.3024, 0.1012, 0.3931], ["Si", 0.1664, 0.3969, 0.3993], ["Si", 0.5301, 0.5033, 0.3957], ["Si", 0.3715, 0.7801, 0.3921], ["Si", 0.7264, 0.9225, 0.3959], ["Si", 0.5959, 0.2011, 0.3925], ["Si", 0.8837, 0.2963, 0.391], ["Si", 0.8099, 0.6052, 0.391], ["Si", 0.0895, 0.6984, 0.3908], ["C", 0.2472, 0.2559, 0.3637], ["C", 0.352, 0.9452, 0.3622], ["C", 0.446, 0.6401, 0.3611], ["C", 0.5519, 0.3526, 0.3607], ["C", 0.6531, 0.0525, 0.3605], ["C", 0.7494, 0.7599, 0.3626], ["C", 0.8479, 0.4511, 0.3589], ["C", 0.9494, 0.1506, 0.3593], ["C", 0.0505, 0.8515, 0.3591], ["C", 0.1443, 0.5448, 0.3615], ["Si", 0.1005, 0.2027, 0.3281], ["Si", 0.2011, 0.8995, 0.3273], ["Si", 0.2969, 0.5932, 0.3282], ["Si", 0.3982, 0.3039, 0.3293], ["Si", 0.5021, 0.9976, 0.3286], ["Si", 0.5983, 0.7021, 0.3289], ["Si", 0.699, 0.4004, 0.327], ["Si", 0.8007, 0.1003, 0.3269], ["Si", 0.8991, 0.8029, 0.3274], ["Si", 0.9985, 0.498, 0.3272], ["C", 0.15, 0.05, 0.2949], ["C", 0.45, 0.15, 0.2949], ["C", 0.35, 0.45, 0.2949], ["C", 0.65, 0.55, 0.2949], ["C", 0.55, 0.85, 0.2949], ["C", 0.85, 0.95, 0.2949], ["C", 0.75, 0.25, 0.2949], ["C", 0.05, 0.35, 0.2949], ["C", 0.95, 0.65, 0.2949], ["C", 0.25, 0.75, 0.2949], ["Si", 0.0, 0.0, 0.2622], ["Si", 0.3, 0.1, 0.2622], ["Si", 0.2, 0.4, 0.2622], ["Si", 0.5, 0.5, 0.2622], ["Si", 0.4, 0.8, 0.2622], ["Si", 0.7, 0.9, 0.2622], ["Si", 0.6, 0.2, 0.2622], ["Si", 0.9, 0.3, 0.2622], ["Si", 0.8, 0.6, 0.2622], ["Si", 0.1, 0.7, 0.2622], ["C", 0.25, 0.25, 0.2294], ["C", 0.35, 0.95, 0.2294], ["C", 0.45, 0.65, 0.2294], ["C", 0.55, 0.35, 0.2294], ["C", 0.65, 0.05, 0.2294], ["C", 0.75, 0.75, 0.2294], ["C", 0.85, 0.45, 0.2294], ["C", 0.95, 0.15, 0.2294], ["C", 0.05, 0.85, 0.2294], ["C", 0.15, 0.55, 0.2294], ["Si", 0.1, 0.2, 0.1966], ["Si", 0.2, 0.9, 0.1966], ["Si", 0.3, 0.6, 0.1966], ["Si", 0.4, 0.3, 0.1966], ["Si", 0.5, 1.0, 0.1966], ["Si", 0.6, 0.7, 0.1966], ["Si", 0.7, 0.4, 0.1966], ["Si", 0.8, 0.1, 0.1966], ["Si", 0.9, 0.8, 0.1966], ["Si", 1.0, 0.5, 0.1966], ["C", 0.15, 0.05, 0.1639], ["C", 0.45, 0.15, 0.1639], ["C", 0.35, 0.45, 0.1639], ["C", 0.65, 0.55, 0.1639], ["C", 0.55, 0.85, 0.1639], ["C", 0.85, 0.95, 0.1639], ["C", 0.75, 0.25, 0.1639], ["C", 0.05, 0.35, 0.1639], ["C", 0.95, 0.65, 0.1639], ["C", 0.25, 0.75, 0.1639], ["Si", 0.0, 0.0, 0.1311], ["Si", 0.3, 0.1, 0.1311], ["Si", 0.2, 0.4, 0.1311], ["Si", 0.5, 0.5, 0.1311], ["Si", 0.4, 0.8, 0.1311], ["Si", 0.7, 0.9, 0.1311], ["Si", 0.6, 0.2, 0.1311], ["Si", 0.9, 0.3, 0.1311], ["Si", 0.8, 0.6, 0.1311], ["Si", 0.1, 0.7, 0.1311], ["C", 0.25, 0.25, 0.0983], ["C", 0.35, 0.95, 0.0983], ["C", 0.45, 0.65, 0.0983], ["C", 0.55, 0.35, 0.0983], ["C", 0.65, 0.05, 0.0983], ["C", 0.75, 0.75, 0.0983], ["C", 0.85, 0.45, 0.0983], ["C", 0.95, 0.15, 0.0983], ["C", 0.05, 0.85, 0.0983], ["C", 0.15, 0.55, 0.0983], ["Si", 0.0986, 0.2048, 0.0671], ["Si", 0.1997, 0.9003, 0.0654], ["Si", 0.3003, 0.6001, 0.0623], ["Si", 0.4006, 0.2998, 0.0658], ["Si", 0.5013, 0.9959, 0.0668], ["Si", 0.5964, 0.6965, 0.0641], ["Si", 0.6989, 0.3997, 0.0653], ["Si", 0.7998, 0.0999, 0.0669], ["Si", 0.8999, 0.8017, 0.0656], ["Si", 0.0029, 0.5042, 0.0645], ["C", 0.146, 0.0561, 0.0362], ["C", 0.453, 0.1455, 0.036], ["C", 0.3498, 0.4449, 0.0298], ["C", 0.6453, 0.5449, 0.0306], ["C", 0.548, 0.8493, 0.033], ["C", 0.8472, 0.9528, 0.0343], ["C", 0.7526, 0.2475, 0.0346], ["C", 0.0519, 0.3526, 0.0327], ["C", 0.9533, 0.6553, 0.0308], ["C", 0.2508, 0.7538, 0.0281], ["Si", 0.993, 0.0212, 0.004], ["Si", 0.2989, 0.1019, 0.006], ["Si", 0.2036, 0.376, 0.9978], ["Si", 0.5062, 0.4639, 0.9943], ["Si", 0.4021, 0.8276, 0.9951], ["Si", 0.7003, 0.8936, 0.0015], ["Si", 0.6068, 0.18, 0.0037], ["Si", 0.8974, 0.3062, 0.002], ["Si", 0.7986, 0.6002, 0.0006], ["Si", 0.0885, 0.7386, 0.9963], ["O", 0.5865, 0.5197, 0.6502], ["O", 0.754, 0.7493, 0.9789], ["O", 0.4717, 0.2196, 0.7808], ["O", 0.1307, 0.6531, 0.7081], ["P", 0.0864, 0.9789, 0.5609], ["P", 0.1379, 0.0343, 0.766], ["O", 0.6547, 0.3056, 0.6227], ["P", 0.3446, 0.9441, 0.5226], ["O", 0.253, 0.5703, 0.8972], ["O", 0.7989, 0.6093, 0.5839], ["O", 0.3096, 0.3705, 0.8255], ["P", 0.0624, 0.5625, 0.6775], ["O", 0.467, 0.7808, 0.9543], ["O", 0.1759, 0.9198, 0.5245], ["O", 0.6831, 0.7411, 0.6739], ["O", 0.0183, 0.3404, 0.4166], ["O", 0.0789, 0.4162, 0.6728], ["O", 0.1773, 0.8778, 0.6555], ["O", 0.9952, 0.5467, 0.5312], ["O", 0.4841, 0.7583, 0.4276], ["Y", 0.7974, 0.9418, 0.7768], ["Y", 0.5916, 0.684, 0.5521], ["O", 0.5646, 0.313, 0.9782], ["O", 0.5229, 0.4689, 0.5763], ["O", 0.7662, 0.1004, 0.5926], ["O", 0.6874, 0.6919, 0.8832], ["O", 0.5265, 0.7406, 0.6148], ["O", 0.4264, 0.7674, 0.8442], ["O", 0.8937, 0.5968, 0.6825], ["O", 0.3345, 0.9721, 0.9792], ["P", 0.3582, 0.468, 0.4716], ["O", 0.6195, 0.7809, 0.4921], ["O", 0.5873, 0.9033, 0.799], ["P", 0.1312, 0.5508, 0.9228], ["O", 0.4079, 0.8375, 0.5481], ["O", 0.9499, 0.6522, 0.4156], ["O", 0.3639, 0.0929, 0.5267], ["O", 0.0387, 0.888, 0.9785], ["O", 0.8405, 0.7867, 0.8261], ["P", 0.05, 0.3996, 0.5488], ["O", 0.675, 0.5581, 0.4154], ["O", 0.3711, 0.6071, 0.4891], ["O", 0.9468, 0.1617, 0.9791], ["O", 0.3974, 0.9194, 0.4761], ["O", 0.9154, 0.8314, 0.6515], ["O", 0.687, 0.0683, 0.7299], ["O", 0.1753, 0.0413, 0.7221], ["O", 0.5938, 0.4203, 0.7402], ["O", 0.8934, 0.3718, 0.5644], ["O", 0.738, 0.8679, 0.5626], ["O", 0.9646, 0.3149, 0.8519], ["P", 0.318, 0.2819, 0.7904], ["O", 0.4489, 0.1516, 0.4148], ["O", 0.3678, 0.3513, 0.5005], ["Y", 0.2877, 0.8259, 0.7213], ["O", 0.2585, 0.2324, 0.9791], ["O", 0.3286, 0.3589, 0.7465], ["P", 0.8403, 0.5215, 0.5488], ["O", 0.9879, 0.0547, 0.7773], ["Y", 0.316, 0.2725, 0.5633], ["P", 0.6316, 0.1478, 0.614], ["O", 0.3954, 0.3479, 0.6295], ["P", 0.5364, 0.8512, 0.4619], ["O", 0.8491, 0.4518, 0.979], ["P", 0.528, 0.4132, 0.6187], ["P", 0.5037, 0.7722, 0.8047], ["O", 0.7343, 0.5259, 0.5165], ["O", 0.2258, 0.4522, 0.4422], ["P", 0.8366, 0.7443, 0.6853], ["O", 0.6541, 0.0397, 0.979], ["O", 0.4605, 0.525, 0.9533], ["P", 0.0688, 0.805, 0.6339], ["O", 0.2107, 0.1664, 0.7894], ["O", 0.6441, 0.0787, 0.6566], ["O", 0.5025, 0.1239, 0.5923], ["O", 0.108, 0.6764, 0.9512], ["O", 0.8525, 0.8102, 0.7251], ["O", 0.1003, 0.2933, 0.5205], ["O", 0.055, 0.8456, 0.5881], ["Y", 0.4674, 0.6609, 0.9011], ["O", 0.4661, 0.4394, 0.4361], ["O", 0.7418, 0.2484, 0.4151], ["P", 0.5716, 0.0705, 0.7004], ["O", 0.7116, 0.083, 0.5166], ["P", 0.7747, 0.0097, 0.55], ["O", 0.6259, 0.6509, 0.8107], ["O", 0.4921, 0.2141, 0.7037], ["P", 0.9774, 0.4654, 0.8489], ["O", 0.4692, 0.9589, 0.7005], ["O", 0.0804, 0.6457, 0.6337], ["O", 0.8761, 0.9592, 0.4164], ["O", 0.1557, 0.0516, 0.4155], ["O", 0.4257, 0.73, 0.7679], ["O", 0.1533, 0.4244, 0.5817], ["P", 0.4879, 0.3161, 0.741], ["O", 0.2011, 0.9044, 0.7827], ["O", 0.9967, 0.5276, 0.8993], ["O", 0.944, 0.014, 0.5432], ["O", 0.1559, 0.0894, 0.5832], ["P", 0.5427, 0.6776, 0.655], ["O", 0.1431, 0.4357, 0.9555], ["O", 0.628, 0.95, 0.4365], ["P", 0.7477, 0.6752, 0.8417], ["O", 0.43, 0.6853, 0.6844], ["O", 0.8243, 0.5315, 0.842], ["O", 0.2268, 0.7461, 0.4152]]}, "structure_after_r2scan": {"lattice_angstrom": [[8.708, 4.354, 0.0], [-4.354, 8.708, 0.0], [0.0, 0.0, 33.215]], "sites_fractional": [["Si", 0.0137, 0.0049, 0.3906], ["Si", 0.3025, 0.1003, 0.3926], ["Si", 0.1672, 0.3932, 0.3985], ["Si", 0.5296, 0.5036, 0.3956], ["Si", 0.373, 0.7803, 0.3917], ["Si", 0.728, 0.9207, 0.3956], ["Si", 0.5964, 0.2006, 0.3922], ["Si", 0.884, 0.2956, 0.3904], ["Si", 0.8108, 0.6046, 0.3903], ["Si", 0.0907, 0.6976, 0.3904], ["C", 0.2473, 0.2547, 0.3631], ["C", 0.3525, 0.9447, 0.3619], ["C", 0.4471, 0.6406, 0.361], ["C", 0.5512, 0.3525, 0.3609], ["C", 0.6529, 0.051, 0.3608], ["C", 0.7501, 0.7597, 0.3623], ["C", 0.8482, 0.4505, 0.3586], ["C", 0.9495, 0.15, 0.359], ["C", 0.0512, 0.851, 0.3588], ["C", 0.1457, 0.5435, 0.3615], ["Si", 0.1003, 0.2024, 0.328], ["Si", 0.2014, 0.8992, 0.3273], ["Si", 0.2976, 0.5934, 0.3283], ["Si", 0.3983, 0.3035, 0.3292], ["Si", 0.5023, 0.9975, 0.3286], ["Si", 0.5988, 0.7019, 0.3289], ["Si", 0.6987, 0.4005, 0.3271], ["Si", 0.8005, 0.0998, 0.327], ["Si", 0.8996, 0.8031, 0.3274], ["Si", 0.9991, 0.4976, 0.3273], ["C", 0.15, 0.05, 0.2949], ["C", 0.45, 0.15, 0.2949], ["C", 0.35, 0.45, 0.2949], ["C", 0.65, 0.55, 0.2949], ["C", 0.55, 0.85, 0.2949], ["C", 0.85, 0.95, 0.2949], ["C", 0.75, 0.25, 0.2949], ["C", 0.05, 0.35, 0.2949], ["C", 0.95, 0.65, 0.2949], ["C", 0.25, 0.75, 0.2949], ["Si", 0.0, 0.0, 0.2622], ["Si", 0.3, 0.1, 0.2622], ["Si", 0.2, 0.4, 0.2622], ["Si", 0.5, 0.5, 0.2622], ["Si", 0.4, 0.8, 0.2622], ["Si", 0.7, 0.9, 0.2622], ["Si", 0.6, 0.2, 0.2622], ["Si", 0.9, 0.3, 0.2622], ["Si", 0.8, 0.6, 0.2622], ["Si", 0.1, 0.7, 0.2622], ["C", 0.25, 0.25, 0.2294], ["C", 0.35, 0.95, 0.2294], ["C", 0.45, 0.65, 0.2294], ["C", 0.55, 0.35, 0.2294], ["C", 0.65, 0.05, 0.2294], ["C", 0.75, 0.75, 0.2294], ["C", 0.85, 0.45, 0.2294], ["C", 0.95, 0.15, 0.2294], ["C", 0.05, 0.85, 0.2294], ["C", 0.15, 0.55, 0.2294], ["Si", 0.1, 0.2, 0.1966], ["Si", 0.2, 0.9, 0.1966], ["Si", 0.3, 0.6, 0.1966], ["Si", 0.4, 0.3, 0.1966], ["Si", 0.5, 1.0, 0.1966], ["Si", 0.6, 0.7, 0.1966], ["Si", 0.7, 0.4, 0.1966], ["Si", 0.8, 0.1, 0.1966], ["Si", 0.9, 0.8, 0.1966], ["Si", 1.0, 0.5, 0.1966], ["C", 0.15, 0.05, 0.1639], ["C", 0.45, 0.15, 0.1639], ["C", 0.35, 0.45, 0.1639], ["C", 0.65, 0.55, 0.1639], ["C", 0.55, 0.85, 0.1639], ["C", 0.85, 0.95, 0.1639], ["C", 0.75, 0.25, 0.1639], ["C", 0.05, 0.35, 0.1639], ["C", 0.95, 0.65, 0.1639], ["C", 0.25, 0.75, 0.1639], ["Si", 0.0, 0.0, 0.1311], ["Si", 0.3, 0.1, 0.1311], ["Si", 0.2, 0.4, 0.1311], ["Si", 0.5, 0.5, 0.1311], ["Si", 0.4, 0.8, 0.1311], ["Si", 0.7, 0.9, 0.1311], ["Si", 0.6, 0.2, 0.1311], ["Si", 0.9, 0.3, 0.1311], ["Si", 0.8, 0.6, 0.1311], ["Si", 0.1, 0.7, 0.1311], ["C", 0.25, 0.25, 0.0983], ["C", 0.35, 0.95, 0.0983], ["C", 0.45, 0.65, 0.0983], ["C", 0.55, 0.35, 0.0983], ["C", 0.65, 0.05, 0.0983], ["C", 0.75, 0.75, 0.0983], ["C", 0.85, 0.45, 0.0983], ["C", 0.95, 0.15, 0.0983], ["C", 0.05, 0.85, 0.0983], ["C", 0.15, 0.55, 0.0983], ["Si", 0.0989, 0.2041, 0.067], ["Si", 0.1995, 0.9012, 0.0656], ["Si", 0.3006, 0.6002, 0.0626], ["Si", 0.4011, 0.2991, 0.0658], ["Si", 0.5011, 0.9961, 0.0668], ["Si", 0.5967, 0.6964, 0.0642], ["Si", 0.6991, 0.3991, 0.0654], ["Si", 0.7999, 0.1001, 0.0669], ["Si", 0.8995, 0.8024, 0.0659], ["Si", 0.0026, 0.5042, 0.0648], ["C", 0.1461, 0.0559, 0.0358], ["C", 0.453, 0.1453, 0.0357], ["C", 0.351, 0.4459, 0.0291], ["C", 0.646, 0.5441, 0.0304], ["C", 0.548, 0.8489, 0.0327], ["C", 0.8476, 0.9531, 0.0341], ["C", 0.7525, 0.2473, 0.0344], ["C", 0.0519, 0.3537, 0.0321], ["C", 0.9527, 0.6554, 0.031], ["C", 0.2508, 0.7538, 0.0281], ["Si", 0.9932, 0.0214, 0.0038], ["Si", 0.2992, 0.1011, 0.0061], ["Si", 0.2057, 0.3738, 0.9989], ["Si", 0.5089, 0.4628, 0.9944], ["Si", 0.4012, 0.8281, 0.9957], ["Si", 0.7009, 0.8942, 0.0019], ["Si", 0.6066, 0.1793, 0.0038], ["Si", 0.897, 0.3056, 0.0021], ["Si", 0.7988, 0.6002, 0.0009], ["Si", 0.0872, 0.7407, 0.9984], ["O", 0.6026, 0.5181, 0.6535], ["O", 0.7526, 0.7486, 0.9786], ["O", 0.4994, 0.2357, 0.7864], ["O", 0.1593, 0.6622, 0.7142], ["P", 0.1149, 0.9764, 0.5657], ["P", 0.1692, 0.0424, 0.77], ["O", 0.6776, 0.3089, 0.6227], ["P", 0.3677, 0.9422, 0.5255], ["O", 0.2599, 0.5895, 0.8968], ["O", 0.8234, 0.6037, 0.5889], ["O", 0.3258, 0.3854, 0.8284], ["P", 0.0966, 0.5652, 0.6842], ["O", 0.4592, 0.7785, 0.9538], ["O", 0.2004, 0.9139, 0.5294], ["O", 0.711, 0.73, 0.6801], ["O", 0.0184, 0.3392, 0.4158], ["O", 0.1206, 0.4194, 0.6814], ["O", 0.1994, 0.8822, 0.6601], ["O", 0.0172, 0.5377, 0.5363], ["O", 0.4841, 0.7579, 0.4278], ["Y", 0.8296, 0.9492, 0.7776], ["Y", 0.6227, 0.69, 0.5553], ["O", 0.5649, 0.3117, 0.9779], ["O", 0.5432, 0.4785, 0.579], ["O", 0.7915, 0.0954, 0.5967], ["O", 0.7175, 0.6616, 0.8841], ["O", 0.5641, 0.7466, 0.6188], ["O", 0.4645, 0.773, 0.8458], ["O", 0.9263, 0.5924, 0.6885], ["O", 0.3361, 0.9722, 0.979], ["P", 0.3552, 0.47, 0.4717], ["O", 0.6241, 0.764, 0.4918], ["O", 0.6228, 0.907, 0.8003], ["P", 0.1511, 0.5586, 0.9257], ["O", 0.4372, 0.8407, 0.5514], ["O", 0.9506, 0.6515, 0.4148], ["O", 0.3844, 0.0919, 0.5284], ["O", 0.0384, 0.887, 0.9784], ["O", 0.8708, 0.7868, 0.8307], ["P", 0.0681, 0.3888, 0.5535], ["O", 0.6757, 0.5583, 0.4145], ["O", 0.3485, 0.6124, 0.4865], ["O", 0.9468, 0.162, 0.9786], ["O", 0.4101, 0.9148, 0.479], ["O", 0.94, 0.825, 0.6559], ["O", 0.7201, 0.0778, 0.7328], ["O", 0.2023, 0.0524, 0.7259], ["O", 0.6211, 0.4333, 0.7451], ["O", 0.9102, 0.3634, 0.568], ["O", 0.7695, 0.8671, 0.5627], ["O", 0.002, 0.3069, 0.8558], ["P", 0.3433, 0.2945, 0.794], ["O", 0.4494, 0.1497, 0.4142], ["O", 0.3788, 0.3613, 0.5029], ["Y", 0.3153, 0.8372, 0.7229], ["O", 0.2571, 0.2313, 0.9789], ["O", 0.3562, 0.368, 0.7499], ["P", 0.8623, 0.5161, 0.5536], ["O", 0.0188, 0.0606, 0.782], ["Y", 0.3385, 0.2718, 0.5646], ["P", 0.656, 0.1494, 0.616], ["O", 0.4187, 0.3437, 0.6304], ["P", 0.5436, 0.8419, 0.4626], ["O", 0.8518, 0.4525, 0.978], ["P", 0.5484, 0.4149, 0.6202], ["P", 0.534, 0.7796, 0.8053], ["O", 0.7569, 0.5258, 0.5212], ["O", 0.2282, 0.4332, 0.4425], ["P", 0.8642, 0.738, 0.69], ["O", 0.654, 0.039, 0.9787], ["O", 0.4715, 0.5221, 0.9519], ["P", 0.0945, 0.8036, 0.6386], ["O", 0.2403, 0.1754, 0.7933], ["O", 0.6682, 0.0887, 0.6602], ["O", 0.5282, 0.1195, 0.5946], ["O", 0.1024, 0.6747, 0.9521], ["O", 0.8811, 0.8081, 0.7295], ["O", 0.1184, 0.2845, 0.5245], ["O", 0.0803, 0.8427, 0.593], ["Y", 0.4845, 0.6607, 0.9031], ["O", 0.4676, 0.4471, 0.4373], ["O", 0.7424, 0.2479, 0.4144], ["P", 0.6021, 0.0807, 0.7039], ["O", 0.7441, 0.0901, 0.5201], ["P", 0.8049, 0.0117, 0.5528], ["O", 0.6586, 0.6534, 0.81], ["O", 0.5238, 0.2246, 0.7088], ["P", 0.9642, 0.4476, 0.8616], ["O", 0.4997, 0.9693, 0.7057], ["O", 0.1129, 0.6446, 0.6398], ["O", 0.8775, 0.9589, 0.4158], ["O", 0.1564, 0.0508, 0.4148], ["O", 0.4546, 0.7369, 0.7694], ["O", 0.1698, 0.4107, 0.5869], ["P", 0.5166, 0.3278, 0.7455], ["O", 0.2346, 0.9133, 0.7862], ["O", 0.0113, 0.5364, 0.8966], ["O", 0.9738, 0.0154, 0.5481], ["O", 0.1874, 0.0842, 0.588], ["P", 0.5695, 0.678, 0.6584], ["O", 0.1573, 0.4334, 0.9526], ["O", 0.6353, 0.9421, 0.438], ["P", 0.7711, 0.6783, 0.8422], ["O", 0.4546, 0.6934, 0.6868], ["O", 0.8642, 0.5252, 0.8358], ["O", 0.2283, 0.745, 0.4144]]}, "definitions": "The barrier for holes is the channel's valence edge less the insulator's, and that for electrons is the insulator's conduction edge less the channel's. By our own rule, the glass's valence edge passes over one filled level for every 20 anions, which in oxides usually puts it 0.2 to 0.7 eV under the highest, and with nitrogen can put it further. Its conduction edge passes over up to as many empty levels that are spread over fewer than ten atoms.", "run_times": ["r²SCAN and HSE06 on the channel's crystal in our DFT code (8 atoms): 9 s on 16 vCPUs (AMD EPYC).", "melt, quench and vibrations of the glass with PET-MAD, 6 runs (112 atoms): 2,803 to 3,543 s each on 4 vCPUs (AMD EPYC).", "r²SCAN relaxation of the glass in our DFT code, 6 runs (112 atoms): 217 to 678 s each on 16 vCPUs (AMD EPYC).", "levels of the glass in our DFT code, once with HSE06 and twice with dielectric-dependent PBE0, 6 runs (112 atoms): 293 to 518 s each on 16 vCPUs (AMD EPYC, Intel Xeon).", "melt and quench of the insulator on the channel with PET-MAD, 10 runs (236 atoms): 594 to 3,563 s each on 16 vCPUs (AMD EPYC, Intel Xeon).", "r²SCAN relaxation of the stack in our DFT code, 10 runs (236 atoms): 132 to 321 s each on 16 vCPUs (AMD EPYC)."]}